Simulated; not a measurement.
{"formula": "Hf4GaP", "space_group": "P4/mcc", "property": "Bader charges", "method": {"name": "r²SCAN, with Bader's analysis of the density", "program": "our DFT code", "known_error": "In our tests on over 100 crystals, our DFT code's and VASP's mean charges of an element differed by 0.01 e in the median, and by about 0.3 e at most, in perchlorates, where our DFT code's match a calculation with all the electrons."}, "notes": ["A Bader charge is not an oxidation state: in a salt it's usually smaller, and in an alloy it also counts how the atoms share the space.", "Our own script averages the atoms' charges, and gives any maximum of the density on a bond between two like atoms of a non-metal or metalloid to those atoms.", "Electrons between the atoms, as in an electride, count as an atom's unless the density has a maximum there.", "The values leave out spin–orbit coupling."], "values": {"mean_charges_e": {"Hf": 0.78, "Ga": -1.47, "P": -1.67}, "mean_basin_volumes_Å3": {"Hf": 17.9, "Ga": 20.2, "P": 19.5}}, "structure": {"cell": {"a": 6.514, "c": 5.243}, "sites": [["Hf", "8m", 0.1619, 0.3491, 0], ["Ga", "2a", 0, 0, 0.25], ["P", "2c", 0.5, 0.5, 0.25]], "relaxed_in": "r²SCAN", "starting_structure": "a calculated one, made by putting other elements into a structure from the Materials Project or the Crystallography Open Database and relaxing it with the learned potential PET-OMat"}, "ground_state": {"method": "r²SCAN", "program": "our DFT code", "energy_above_hull_meV_per_atom": 30, "magnetic_order": "none"}, "notes_on_the_results": {"notes": ["The remaining notes are on the crystal's structure and ground state.", "The crystal lies 30 meV per atom above another structure of this formula, one built by analogy with a form of Hf₄GaGe, in space group I422."]}, "run_times": {"this_property": ["Our DFT code, r²SCAN single point with Bader charges (12 atoms, 384 k-points): 64 s on 4 vCPUs (Intel Xeon)."]}}